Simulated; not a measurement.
{"material": "amorphous SiO₂/largely crystalline HfO₂ with an oxide layer of 75% Te and 25% Ga", "family": "dipole layers between amorphous silica and largely crystalline hafnia", "design": {"dopant": "Ga", "codopant": "Te", "share": 75}, "added_cations_1e14_per_cm2": {"Ga": 1.81, "Te": 5.44}, "method": "Learned potentials made this structure. NEP89 quenched the two films, and PET-MAD relaxed them, and then, with every mass set to 25 u, melted the middle of the stack at 5000 K, held it at 3200 K for 4.5 ps, cooled it to 1400 K in 9 ps and then to 100 K, and relaxed it. r²SCAN at 500 eV (PAW, Γ point, dipole correction) then relaxed it for up to 12 steps, towards 0.12 eV/Å. Atoms tagged 0 stayed where the potentials put them, and those tagged 2 moved as one body. The undoped stacks' and crystalline oxides' values were calculated beforehand in the DFT code, with the same PAW files. A threshold shift is the vacuum step of a blank, which is the same stack with a layer of HfO₂, less this stack's.", "check_against_measurements": "This method missed its check: for six elements, differences between mean shifts were 0.32 V off, where 0.25 was allowed and predicting no change gives 0.44. That supports a large change's direction, and not its size. The other quantities are unchecked. No measured shift was compared for Ga. No measured shift was compared for Te.", "limits": "There is no silicon channel, gate metal or fixed charge, and the layer was put at the interface by hand. The potentials have no explicit long-range electrostatics. PET-MAD's energies favour large dipoles more than r²SCAN's do, so it probably exaggerates differences between layers. The slab's free faces can set its gap. The melt's height is fixed by an assumed volume for each oxide, which the added thickness mostly repeats.", "note": "This is one small glass. Its step scatters from glass to glass by 0.6 to 1.2 V, depending on the layer, so only the mean of many is a prediction. A state's shares are as the DFT code divides it among the atoms, and another division would give other shares.", "zero_of_the_shifts": "The blank only adds HfO₂ to HfO₂, which should shift nothing, yet its vacuum step lies 0.26 ± 0.05 V from that of the stack with no layer, for an unknown cause. So the zero of these shifts is unsure by about that much, and those from the blank were mostly more negative than the measured ones.", "threshold_shift_of_all_cells_V": {"mean": -0.64, "standard_error": 0.068, "cells": 127, "mean_from_the_stack_with_no_layer": -0.374}, "r2SCAN": {"vacuum_step_hafnia_less_silica_eV": -1.264, "slab_gap_eV": 4.104, "highest_filled_state_shares": {"O": 0.78, "Si": 0.0, "Hf": 0.03, "Te": 0.18, "Ga": 0.0}, "lowest_empty_state_shares": {"O": 0.41, "Si": 0.01, "Hf": 0.16, "Te": 0.42, "Ga": 0.01}, "threshold_shift_V": -0.597, "largest_force_left_eV_per_angstrom": 0.066, "dopants": {"Ga": {"effective_coordination_number": 4.28, "oxygen_bond_angstrom": 1.895, "share_of_its_oxygens_on_Si": 0.11, "share_of_its_oxygens_on_Hf": 0.78}, "Te": {"effective_coordination_number": 3.51, "oxygen_bond_angstrom": 1.948, "share_of_its_oxygens_on_Si": 0.24, "share_of_its_oxygens_on_Hf": 0.67}}, "Si_O_Si_bridges": 43, "oxygens_on_one_Si": 10, "O_O_bonds": 0}, "structure_from_the_learned_potentials": {"cell_angstrom": [10.5, 10.5, 30.0], "elements": "O O O O Si O Si O O O O O Si O O Si Si Si O Si Si O O O Si O Si O O Si O O O Si O O O O O Si Si O O Si O O O O O Si Si O O O O O O Si Si O Si O O O Si Si O O Si O O Si O Hf Hf O O O O O O O O O O O O Hf O O Hf Hf O O O Hf Hf O O Hf O Hf Hf O Hf Hf Hf Hf O O Hf O Hf O O O O O O O O O O Hf O O O O Hf Hf Hf Hf O O O O Hf O Hf O O Hf O O Te Te O O Te Ga O O O Te O Te O Ga O O O O O O O O Te", "tags": "01001111001000010100011011110001001000001110110010001011111100011010110121211222221112211222122211121112112111222212111121112122211212222221211111111111111111111111111", "positions_angstrom": [[7.958, 3.794, 7.827], [5.766, 8.219, 10.229], [5.118, 6.359, 5.527], [9.864, 5.05, 6.276], [2.873, 9.809, 9.668], [0.632, 2.873, 9.814], [2.788, 4.947, 11.189], [6.373, 0.313, 12.52], [9.252, 0.925, 7.978], [0.346, 1.408, 5.845], [3.126, 3.935, 12.466], [6.62, 9.999, 7.841], [1.799, 3.466, 8.789], [5.679, 4.941, 7.615], [5.818, 0.955, 5.668], [9.378, 8.689, 13.725], [1.825, 1.175, 6.523], [5.101, 7.125, 11.289], [1.164, 7.209, 6.734], [4.845, 2.131, 6.218], [5.746, 4.946, 5.983], [6.532, 4.073, 9.879], [8.294, 4.38, 11.796], [1.703, 10.051, 6.528], [0.902, 1.433, 10.499], [4.584, 7.939, 12.604], [0.653, 7.002, 12.031], [8.124, 6.448, 10.148], [5.318, 7.782, 7.856], [0.31, 5.913, 7.308], [3.46, 8.271, 6.182], [1.19, 1.733, 12.081], [8.858, 8.914, 9.007], [5.643, 9.071, 8.79], [2.9, 9.212, 11.136], [2.117, 8.838, 8.607], [7.311, 4.863, 5.518], [4.976, 3.59, 5.466], [1.847, 2.175, 7.811], [2.095, 8.552, 7.008], [9.301, 7.423, 9.594], [8.334, 8.485, 14.947], [7.74, 0.344, 10.295], [9.296, 1.217, 6.348], [7.772, 3.458, 14.412], [2.926, 3.996, 9.831], [4.357, 10.012, 9.108], [9.771, 6.56, 8.333], [9.943, 7.237, 13.121], [6.4, 3.652, 8.299], [5.002, 7.804, 6.256], [8.697, 2.614, 5.772], [0.019, 7.625, 10.658], [8.28, 0.032, 5.799], [8.642, 9.472, 12.46], [0.12, 9.606, 14.225], [3.786, 6.2, 10.874], [8.998, 0.006, 9.305], [7.898, 0.311, 11.927], [2.332, 1.871, 14.488], [6.719, 10.214, 6.203], [3.318, 1.574, 5.945], [5.481, 2.404, 7.728], [10.276, 0.315, 10.262], [6.03, 0.53, 14.09], [8.514, 4.124, 6.33], [2.259, 0.786, 9.876], [6.064, 8.851, 5.579], [7.309, 5.2, 10.83], [6.19, 6.004, 11.687], [1.253, 4.799, 8.04], [3.136, 8.696, 12.646], [6.309, 2.437, 22.71], [3.771, 9.464, 20.44], [7.773, 2.435, 24.103], [7.076, 5.9, 19.016], [10.241, 4.105, 20.705], [1.055, 5.938, 22.713], [1.056, 9.442, 22.71], [1.058, 2.441, 22.72], [9.031, 9.451, 22.512], [3.82, 7.691, 24.469], [2.087, 2.985, 20.177], [5.522, 9.827, 15.068], [2.915, 4.26, 17.781], [6.626, 4.183, 24.532], [3.783, 9.452, 22.513], [8.907, 2.345, 20.361], [7.532, 2.501, 18.838], [3.818, 4.189, 24.48], [5.196, 7.686, 23.003], [7.778, 5.934, 24.102], [3.543, 9.194, 16.815], [1.381, 7.69, 24.522], [9.034, 2.438, 22.52], [5.19, 0.688, 23.002], [7.243, 9.386, 16.363], [1.817, 5.641, 19.919], [9.138, 0.299, 16.666], [10.44, 0.691, 23.005], [2.576, 0.451, 19.731], [6.328, 7.79, 19.042], [8.957, 9.391, 20.323], [6.631, 7.686, 24.528], [0.857, 7.407, 19.107], [3.51, 0.294, 15.558], [7.778, 9.439, 24.099], [0.895, 0.569, 18.665], [7.702, 0.56, 20.458], [1.99, 7.197, 17.465], [2.528, 5.938, 24.099], [6.305, 9.437, 22.713], [2.526, 2.439, 24.107], [9.066, 4.19, 24.476], [2.461, 7.975, 20.272], [1.374, 0.688, 24.531], [9.902, 6.064, 18.819], [5.162, 9.544, 19.027], [0.023, 9.297, 18.853], [5.685, 4.111, 17.232], [9.065, 0.687, 24.477], [7.703, 7.773, 20.618], [4.973, 2.402, 19.275], [8.676, 5.94, 20.402], [6.623, 0.688, 24.528], [6.624, 0.722, 17.124], [3.816, 0.691, 24.476], [1.377, 4.192, 24.534], [10.443, 7.69, 23.0], [6.236, 0.82, 19.078], [6.254, 4.04, 19.228], [10.442, 4.187, 23.008], [5.003, 7.685, 20.876], [9.033, 5.94, 22.516], [9.07, 7.692, 24.469], [3.785, 5.935, 22.516], [2.527, 9.442, 24.097], [3.783, 2.443, 22.521], [5.19, 4.184, 23.007], [4.882, 4.541, 20.72], [6.307, 5.934, 22.717], [3.681, 6.14, 20.421], [10.205, 7.674, 20.886], [4.884, 0.67, 20.974], [9.16, 3.313, 13.19], [8.203, 1.988, 16.122], [1.916, 7.655, 12.811], [10.245, 2.201, 18.741], [4.05, 3.585, 16.453], [0.127, 0.413, 15.451], [3.104, 9.863, 13.737], [10.23, 0.628, 20.798], [4.843, 1.598, 14.282], [1.009, 4.073, 19.095], [7.735, 4.112, 20.711], [3.81, 7.345, 16.814], [7.522, 0.789, 14.742], [3.622, 2.085, 20.501], [7.773, 9.155, 18.474], [4.414, 6.764, 18.578], [9.881, 2.087, 15.016], [1.501, 0.469, 16.694], [3.947, 1.751, 16.886], [6.036, 7.893, 16.976], [8.71, 1.675, 12.314], [1.28, 5.539, 11.55], [3.025, 1.972, 12.766]]}, "structure_after_r2SCAN": {"cell_angstrom": [10.5, 10.5, 30.0], "elements": "O O O O Si O Si O O O O O Si O O Si Si Si O Si Si O O O Si O Si O O Si O O O Si O O O O O Si Si O O Si O O O O O Si Si O O O O O O Si Si O Si O O O Si Si O O Si O O Si O Hf Hf O O O O O O O O O O O O Hf O O Hf Hf O O O Hf Hf O O Hf O Hf Hf O Hf Hf Hf Hf O O Hf O Hf O O O O O O O O O O Hf O O O O Hf Hf Hf Hf O O O O Hf O Hf O O Hf O O Te Te O O Te Ga O O O Te O Te O Ga O O O O O O O O Te", "tags": "01001111001000010100011011110001001000001110110010001011111100011010110121211222221112211222122211121112112111222212111121112122211212222221211111111111111111111111111", "positions_angstrom": [[7.958, 3.794, 7.827], [5.781, 8.231, 10.226], [5.118, 6.359, 5.527], [9.864, 5.05, 6.276], [2.873, 9.814, 9.664], [0.629, 2.871, 9.803], [2.81, 4.964, 11.15], [6.386, 0.375, 12.403], [9.252, 0.925, 7.978], [0.346, 1.408, 5.845], [3.15, 3.967, 12.433], [6.62, 9.999, 7.841], [1.799, 3.466, 8.789], [5.679, 4.941, 7.615], [5.818, 0.955, 5.668], [9.43, 8.73, 13.581], [1.825, 1.175, 6.523], [5.115, 7.135, 11.279], [1.164, 7.209, 6.734], [4.845, 2.131, 6.218], [5.746, 4.946, 5.983], [6.53, 4.083, 9.874], [8.341, 4.416, 11.738], [1.703, 10.051, 6.528], [0.91, 1.427, 10.483], [4.592, 7.946, 12.592], [0.687, 7.004, 11.972], [8.11, 6.48, 10.133], [5.318, 7.782, 7.856], [0.31, 5.913, 7.308], [3.46, 8.271, 6.182], [1.216, 1.742, 12.053], [8.858, 8.914, 9.007], [5.643, 9.071, 8.79], [2.89, 9.223, 11.13], [2.117, 8.838, 8.607], [7.311, 4.863, 5.518], [4.976, 3.59, 5.466], [1.847, 2.175, 7.811], [2.095, 8.552, 7.008], [9.305, 7.431, 9.586], [8.383, 8.513, 14.78], [7.743, 0.392, 10.218], [9.296, 1.217, 6.348], [7.876, 3.465, 14.285], [2.943, 3.987, 9.812], [4.357, 10.012, 9.108], [9.771, 6.56, 8.333], [9.96, 7.252, 13.029], [6.4, 3.652, 8.299], [5.002, 7.804, 6.256], [8.697, 2.614, 5.772], [0.059, 7.64, 10.603], [8.28, 0.032, 5.799], [8.668, 9.51, 12.332], [0.174, 9.643, 14.065], [3.803, 6.217, 10.834], [9.015, 0.001, 9.287], [7.918, 0.36, 11.843], [2.379, 1.919, 14.403], [6.719, 10.214, 6.203], [3.318, 1.574, 5.945], [5.481, 2.404, 7.728], [10.3, 0.297, 10.237], [6.059, 0.594, 13.971], [8.514, 4.124, 6.33], [2.271, 0.796, 9.852], [6.064, 8.851, 5.579], [7.312, 5.22, 10.809], [6.195, 6.008, 11.684], [1.253, 4.799, 8.04], [3.141, 8.698, 12.634], [6.572, 2.41, 22.436], [4.042, 9.374, 20.197], [8.037, 2.407, 23.829], [7.335, 5.865, 18.745], [10.512, 4.074, 20.413], [1.319, 5.91, 22.44], [1.32, 9.414, 22.436], [1.322, 2.413, 22.446], [9.295, 9.423, 22.239], [4.083, 7.664, 24.195], [2.185, 2.661, 19.597], [5.572, 9.876, 14.925], [3.337, 4.375, 17.808], [6.89, 4.155, 24.258], [4.046, 9.424, 22.24], [9.128, 2.344, 20.098], [7.718, 2.466, 18.631], [4.082, 4.162, 24.206], [5.459, 7.658, 22.73], [8.042, 5.907, 23.828], [3.688, 9.224, 16.741], [1.645, 7.662, 24.248], [9.298, 2.411, 22.247], [5.453, 0.66, 22.728], [7.35, 9.464, 16.17], [2.025, 5.551, 19.727], [9.191, 0.314, 16.444], [10.704, 0.663, 22.731], [2.851, 0.348, 19.575], [6.572, 7.748, 18.798], [9.204, 9.364, 20.045], [6.895, 7.658, 24.254], [1.11, 7.434, 18.842], [3.561, 0.338, 15.49], [8.042, 9.412, 23.825], [1.141, 0.682, 18.601], [7.988, 0.538, 20.243], [2.243, 7.136, 17.227], [2.792, 5.91, 23.825], [6.569, 9.409, 22.44], [2.79, 2.411, 23.834], [9.329, 4.162, 24.202], [2.718, 7.894, 20.02], [1.638, 0.66, 24.258], [10.165, 6.067, 18.561], [5.43, 9.503, 18.808], [0.3, 9.322, 18.638], [5.94, 4.03, 16.972], [9.329, 0.659, 24.204], [7.96, 7.749, 20.358], [5.189, 2.385, 19.063], [8.932, 5.929, 20.131], [6.886, 0.66, 24.254], [6.681, 0.768, 16.934], [4.08, 0.663, 24.202], [1.641, 4.164, 24.26], [10.707, 7.663, 22.727], [6.46, 0.791, 18.912], [6.484, 4.02, 18.986], [10.706, 4.159, 22.734], [5.267, 7.612, 20.612], [9.296, 5.913, 22.243], [9.334, 7.664, 24.196], [4.049, 5.908, 22.242], [2.791, 9.415, 23.824], [4.047, 2.415, 22.248], [5.454, 4.156, 22.734], [5.129, 4.503, 20.478], [6.57, 5.906, 22.443], [3.913, 6.072, 20.121], [10.456, 7.645, 20.623], [5.157, 0.62, 20.713], [9.256, 3.336, 13.059], [8.309, 2.034, 15.94], [1.946, 7.625, 12.783], [10.369, 2.232, 18.449], [4.222, 3.646, 16.334], [0.23, 0.427, 15.32], [3.104, 9.864, 13.724], [10.522, 0.64, 20.518], [4.879, 1.666, 14.18], [1.213, 4.086, 18.774], [7.986, 4.105, 20.46], [4.053, 7.405, 16.574], [7.568, 0.848, 14.577], [3.823, 2.011, 20.23], [7.98, 9.17, 18.242], [4.661, 6.766, 18.321], [9.982, 2.1, 14.858], [1.609, 0.465, 16.56], [3.972, 1.843, 16.779], [6.194, 7.903, 16.744], [8.757, 1.719, 12.186], [1.298, 5.542, 11.482], [3.059, 2.016, 12.691]]}, "run_times": ["melt and quench of 2 cells with the learned potential PET-MAD, 64 runs (167 atoms): 2,304 to 5,700 s each on 4 vCPUs (AMD EPYC, Intel Xeon).", "r²SCAN relaxation, 128 runs (167 atoms): 124 to 1,288 s each on 16 vCPUs (AMD EPYC, Intel Xeon).", "HSE06 single point, 3 runs (167 atoms): 437 to 602 s each on 16 vCPUs (AMD EPYC)."]}